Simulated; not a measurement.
{"formula": "RuRhAl2", "space_group": "P4/mmm", "property": "Mössbauer parameters", "of": {"nucleus": "99Ru"}, "method": {"name": "r²SCAN", "program": "dft", "known_error": "In our tests its isomer shifts missed 11 measured ones by 0.06 mm/s on average, of a range of 1.9."}, "notes": ["The parameters are for atoms at rest. Velocities are for the γ ray of 89.4 keV. The coupling is eQVzz, for the excited level's tabulated quadrupole moment Q of +231 mb (Stone, IAEA, INDC(NDS)-0833, 2021).", "The isomer shift is against Ru metal, from the density at the nucleus by a straight line that is fitted to the measured shifts of 11 sites. Four of those are complex ions, which we calculated in salts of our own choice. We haven't compared this nucleus's calculated couplings with measured ones."], "structure": {"cell": {"a": 4.202, "c": 2.989}, "sites": [["Ru", "1a", 0, 0, 0], ["Rh", "1c", 0.5, 0.5, 0], ["Al", "2e", 0, 0.5, 0.5]], "relaxed_in": "r²SCAN", "starting_structure": "a calculated one from the Open Quantum Materials Database"}, "values": {"sites": {"Ru": {"isomer_shift_mm_per_s": -0.45, "quadrupole_coupling_mm_per_s": -0.45, "Vzz_1e21_V_per_m2": -5.85, "asymmetry": 0, "Vzz_axis": "along c"}}}, "ground_state": {"method": "r²SCAN", "program": "dft", "energy_above_hull_meV_per_atom": 8, "magnetic_order": "none"}, "notes_on_the_results": {"notes": ["By Löwdin's projections, Ru's d orbitals hold 7.67 electrons, and dxy + dx²−y² − (dxz + dyz)/2 − dz² is −0.04, with z along the axis of Vzz. These counts move charge from anions to cations, so they compare only between sites with like neighbours, and to about 0.03 electron. A positive imbalance makes Vzz more positive, but uneven p orbitals, which aren't counted, often outweigh it.", "The remaining notes are on the crystal's structure and ground state.", "The crystal lies 8 meV per atom above another structure of this formula, one from the Materials Project in space group Fm-3m."]}, "run_times": {"this_property": ["r²SCAN single point with electric field gradients (4 atoms, 18,772 k-points): 11 s on 16 vCPUs (AMD EPYC).", "r²SCAN single point with electric field gradients (4 atoms, 7,200 k-points): 14 s on 4 vCPUs (AMD EPYC).", "r²SCAN single point (4 atoms, 3,872 k-points): 13 s on 4 vCPUs (AMD EPYC).", "Together these used 4.7 vCPU-minutes."]}}